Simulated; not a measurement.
{"material": "amorphous Ge₄₉In₂₀Se₃₁", "nominal_atomic_percent": {"Ge": 49.0, "In": 20.0, "Se": 31.0}, "how_its_cells_were_made": "A learned potential (a NEP) cooled 6 melts of about 100 atoms (starting temperature 1200 K) at 0.7 K/ps, under 0.3 GPa, and another, PET-MAD, annealed them. VASP, in r²SCAN+rVV10 without spin, then relaxed each glass's atoms and volume at 0 K. The melts were cooled under a load, which was chosen to bring six trial glasses near their measured densities. So fast a quench leaves more disorder than a real glass has, and the composition may really crystallise or unmix.", "cell": "Number 2 of 6. One cell's values scatter about the glass's.", "atoms_in_the_cell": {"Ge": 49, "In": 20, "Se": 31}, "structure": {"method": "A learned potential's quench, last relaxed in r²SCAN+rVV10 by our DFT code.", "cubic_cell_side_angstrom": 13.623, "positions_angstrom": {"Ge": [[6.3, 8.72, 4.84], [12.18, 4.34, 1.91], [8.72, 6.31, 2.25], [5.87, 8.45, 2.42], [1.45, 6.01, 3.7], [2.22, 5.52, 1.44], [12.45, 9.96, 4.27], [10.57, 7.99, 9.44], [8.76, 2.57, 1.65], [3.69, 11.96, 4.35], [2.6, 8.09, 4.34], [6.41, 6.28, 1.37], [12.64, 6.23, 3.38], [7.66, 9.97, 1.74], [4.4, 7.58, 5.95], [11.61, 7.58, 7.22], [3.83, 3.75, 6.31], [0.18, 9.28, 0.74], [9.95, 4.65, 0.98], [4.02, 1.31, 6.79], [12.18, 8.43, 2.39], [2.27, 7.88, 0.62], [3.47, 8.74, 12.22], [13.15, 5.03, 10.19], [11.44, 3.5, 6.09], [3.53, 9.13, 2.26], [8.29, 7.87, 8.38], [0.56, 13.13, 5.32], [0.36, 8.04, 7.45], [10.76, 5.57, 9.89], [10.76, 9.47, 5.99], [1.76, 3.9, 4.95], [2.98, 11.53, 2.05], [9.79, 8.52, 1.55], [2.13, 11.47, 6.17], [0.39, 4.34, 0.23], [2.07, 12.2, 10.07], [0.95, 9.42, 5.51], [8.48, 8.36, 5.87], [5.22, 13.0, 7.94], [5.94, 11.12, 4.82], [9.68, 11.3, 12.65], [12.54, 12.29, 3.52], [11.36, 5.89, 5.43], [3.97, 13.24, 0.43], [0.31, 13.11, 13.24], [9.04, 6.22, 4.76], [3.46, 11.28, 8.25], [0.54, 11.61, 1.68]], "In": [[9.09, 11.54, 9.88], [12.67, 9.15, 11.96], [1.3, 2.05, 12.58], [9.64, 4.55, 12.0], [8.03, 1.8, 9.05], [4.36, 8.74, 8.37], [5.49, 1.39, 12.17], [7.78, 4.59, 6.41], [10.37, 12.55, 1.65], [6.26, 0.22, 1.72], [10.89, 2.0, 11.67], [13.12, 11.8, 9.1], [6.09, 9.04, 11.97], [10.32, 0.62, 6.42], [4.56, 4.28, 1.19], [1.36, 5.86, 8.49], [1.45, 1.53, 3.78], [12.35, 1.87, 2.86], [1.72, 1.81, 8.31], [5.55, 5.37, 10.81]], "Se": [[7.06, 11.07, 13.29], [10.0, 8.76, 12.74], [7.38, 3.36, 11.03], [13.39, 2.63, 10.33], [11.98, 0.82, 0.32], [2.98, 0.81, 10.57], [10.82, 11.34, 7.52], [13.23, 0.32, 7.43], [10.07, 3.99, 8.16], [6.51, 2.83, 2.58], [7.12, 6.71, 12.59], [13.5, 6.12, 12.3], [3.91, 3.94, 12.25], [4.22, 0.69, 4.46], [3.45, 4.25, 8.64], [6.65, 6.09, 8.4], [7.33, 2.07, 6.57], [2.83, 1.67, 1.38], [3.36, 7.21, 10.3], [6.76, 9.55, 9.42], [9.79, 1.31, 3.41], [7.05, 12.18, 6.64], [10.22, 0.49, 9.55], [8.42, 0.79, 0.07], [6.52, 13.31, 9.92], [7.69, 11.88, 3.25], [0.24, 3.82, 6.85], [0.48, 9.33, 9.5], [12.3, 11.89, 11.68], [5.21, 5.36, 5.15], [2.74, 11.05, 12.15]]}}, "density": {"method": "The volume that VASP's r²SCAN+rVV10 gave after the learned potential's quench.", "known_error": "It was about 4% under the measured density in 32 chalcogenide glasses and films.", "g_per_cm3": 5.45}, "thermal_conductivity": {"method": "Calculated by the harmonic theory of Allen and Feldman, in r²SCAN+rVV10 without spin, by our plane-wave PAW DFT code. That relaxed the cell's atoms again at its volume, to 0.003 eV/Å, and found its force constants by perturbation theory, at 300 eV and Γ. They were interpolated to 4×4×4 wavevectors. The long-ranged forces of the Born charges are left out in this cell, where the filled and empty levels at that k-point, which may be a defect's, lie within 0.5 eV, and the levels there are smeared by 0.05 eV. A mode's diffusivity sums its couplings to the others by the heat flux, and we gave that sum's delta function a Gaussian's standard deviation of 0.44 meV, which is four spacings of the lower half of the modes. The modes have Bose–Einstein statistics, and the structure is frozen at every temperature. Anharmonicity, the long free paths of sound waves, any electrons' heat and a film's interfaces are left out.", "known_error": "It usually reads low, and it failed its check on changes. For about 35 chalcogenide glasses and films at room temperature, it gave a median of about 0.75 of the measured value, and 0.6 to 1.15 for eight in ten. Most bulk selenides read about 0.7, as did Ge₂Sb₂Te₅, the best-measured film, while one laboratory's films and two Te-rich glasses mostly read high. It followed the changes among bulk Ge–Ga–Se glasses, but among like tellurides it did worse than assuming none. Other temperatures are unchecked, and many such glasses soften or crystallise below 600 K.", "at_300_k_w_per_m_k": 0.253, "along_x_y_and_z_at_300_k_w_per_m_k": [0.267, 0.242, 0.25], "by_temperature_w_per_m_k": {"100 K": 0.218, "150 K": 0.238, "200 K": 0.246, "250 K": 0.251, "300 K": 0.253, "400 K": 0.255, "500 K": 0.257, "600 K": 0.257}}, "run_times": ["r²SCAN+rVV10 relaxation, perturbation theory and Allen–Feldman sums in our DFT code (100 atoms): 817 s on 16 vCPUs (AMD EPYC)."]}